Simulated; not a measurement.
{"film": "amorphous In–Ga–Zn oxide (In:Ga:Zn = 3:2:1)", "defect": "one H in an oxygen vacancy", "method": "Plane-wave PAW DFT in VASP 6.6.1, with the potentials In_d, Ga_d_GW, Zn, O and H, at 450 eV, in a periodic amorphous cell of about 72 metal atoms, made self-consistent at the one k-point (¼, ¼, ¼). Each run begins with a rough one in PBEsol, which in a charged cell gives a BRMIX warning, as it starts from neutral atoms. Every run is a single point at a structure that r²SCAN relaxed in our DFT code, in a cell that a learned potential had quenched. A defect's structure is a minimum from a search about one site. It needn't be the lowest there, nor its charge the stable one. The cell has one defect for about 100 O, and a uniform background cancels any charge. Its O are matched to the perfect film's by the least movement, which also names any vacant site, and a distance from the defect is from the nearest of that site and its H. r²SCAN and LAK are meta-GGAs, and HSE06 is a screened hybrid. A shift is a core electron's binding energy, as XPS sees it, less its element's mean in the perfect cell. An initial-state shift has no hole, and is that of the depth of r²SCAN's 1s level, for the metals too. A shift with the hole comes from the cost in total energy of taking an electron from one atom's O 1s, In 3d, Ga 2p or Zn 2p shell and out of the cell, while the valence electrons relax, without spin, and the atoms and the other core electrons are held. That cost less the 1s level's depth is set against its mean over eight O, or two atoms of that metal, drawn at random from the perfect cell, and the difference is added to the initial-state shift. A defect's cell is aligned with the perfect one on the levels of the half of the atoms that lie furthest from the defect. The atoms described are any hydroxyl's O, the nearest metal to any H on metal and, where electrons are trapped, the nearby metal or pair of metals whose spheres gain most s electrons in r²SCAN. Beside an H, those must also match the metals that hold the electrons in our DFT code. If that leaves no O or no metal, the most changed one is added, which is that within 4 Å whose 1s level the defect moves most, up or down. In, Ga and Zn count as bonded to O within 2.65, 2.35 and 2.5 Å, and to H within 2.45, 2.2 and 2.25, and H to O within 1.3.", "film's_making": "The film is modelled by 8 cubic, periodic and stoichiometric cells of 174 atoms, with no surface and no hydrogen of their own. A learned potential cooled each from a melt, at 10 K/ps from 1,900 to 700 K, at no pressure. r²SCAN relaxed the cells to zero pressure, though a cube keeps a shear stress of about 1 GPa, and aged them: it put a vacancy (neutral, and +2) or a proton at each O, or a hydride beside each metal atom, relaxed, undid that and relaxed again, and kept any form that was over 0.04 eV lower with no O–O or metal–metal bond. A wider search can still find lower ones. A sputtered or ALD film isn't made so, and its structure may differ.", "known_errors": "An initial-state shift can have the wrong sign beside a defect: in our first 450 or so defects, r²SCAN's hole added 0.4 to 1.0 eV at a hydroxyl, and took 0.3 to 1.0 eV from a metal with trapped electrons, 0.2 ± 0.1 from a hydride's metal and 0.1 ± 0.2 from an O beside a vacancy. Beside a charged defect that was alone, with no free carriers, the shifts would be roughly 0.2 eV higher for each positive charge and lower for each negative one, which can be 100% of them, and that isn't added. The few drawn atoms leave the zero of the shifts with a hole unsure by about 0.04 eV, or 8% of a shift of 0.5 eV. In five defects' cells, a cutoff of 600 eV or four k-points moved r²SCAN's shifts by at most 0.01 eV, or 2% of their mean size. Between gases, such shifts were within about 5% of those of PySCF with all electrons, though each metal had only two or three gases. No larger cell was tried, and no second code has repeated a film.", "lab_check": "Against hydroxyls' measured O 1s shifts in eight crystalline hydroxides and oxyhydroxides, r²SCAN's were 14% (0.16 eV) off on average, mostly too small, which passes our bar of 25%. LAK's and HSE06's were 12% off. In amorphous InGaZnO₄, ZnGa₂O₄ and ZnAl₂O₄, seven separations of O 1s from a metal's line, less the same in that metal's own oxide, were 92% (0.23 eV) off in r²SCAN, which misses that bar, though the sources themselves scatter by 0.1 to 0.3 eV. The shifts of metal–metal bonds in GaSe and InSe had the right sign and were 33% too small, but are too few for a test. No shift at a vacancy or a hydride was checked.", "series": "XPS shifts: single H atoms in oxygen vacancies in amorphous In–Ga–Zn oxide (In:Ga:Zn = 3:2:1)", "cell": {"name": "cell 6, site 118", "atoms_with_no_defect": "In36 Ga24 Zn12 O102", "side_Å": 13.09, "film's_density_g/cm³": 6.15}, "charge": "+1", "hydrogen_is": "H on metal", "metals_about_the_vacant_site_in_the_perfect_film": "GaZn3", "atoms_within_4_Å_of_the_defect_or_described_below,_by_their_numbers_in_this_cell,_xyz_in_Å": "the vacant site: -0.10 -0.18 0.44; H 173: 0.00 0.00 0.00; Ga 54: 1.53 -0.46 -0.37; Zn 69: -1.61 0.00 -1.00; O 92: 0.48 -2.27 1.52; Zn 60: 0.99 1.37 1.99; Zn 62: -0.60 -1.24 2.69; O 113: 2.40 0.60 0.90; O 79: -0.87 -1.87 -1.69; O 120: -0.50 2.40 1.43; O 158: 1.77 0.06 -2.17; O 87: -0.93 0.90 -2.65; O 133: 0.56 0.09 3.35; O 99: 1.93 -2.23 -0.76; O 142: -2.71 1.44 -0.20; In 32: 0.00 -3.29 -0.25; Ga 40: -2.31 2.22 1.37; In 13: -0.03 -0.90 -3.40; O 159: -3.29 -1.18 -0.67; O 156: -2.36 -1.90 2.74; O 117: 1.64 3.08 -1.58; In 19: 1.06 1.90 -3.17", "atoms": [{"line": "O 1s of atom 156", "is": "the most changed O within 4 Å", "neighbours_(and_how_many_O_each_metal_has)": "Ga at 1.86 Å (5 O), Zn at 1.88 Å (3 O), In at 2.05 Å (5 O)", "from_the_defect_Å": 3.65, "in_the_perfect_film": "Ga at 1.85 Å (5 O), Zn at 1.94 Å (4 O), In at 2.03 Å (5 O)", "moved_from_there_Å": 0.23, "initial-state_shift_in_r²SCAN_eV": 0.3, "of_which_the_change_from_the_perfect_film_eV": 0.31, "shift_with_the_hole_eV": {"r²SCAN": 0.47, "LAK": 0.49, "HSE06": 0.48}}, {"line": "Ga 2p of atom 54", "is": "the nearest metal to an H on metal", "neighbours": "O at 1.85, 1.88 and 1.89 Å; H at 1.64 Å; nearest metal Zn at 3.03 Å", "from_the_defect_Å": 1.64, "in_the_perfect_film": "O at 1.84, 1.85, 1.87 and 1.88 Å; nearest metal Zn at 2.82 Å", "moved_from_there_Å": 0.06, "initial-state_shift_in_r²SCAN_eV": 0.29, "of_which_the_change_from_the_perfect_film_eV": 0.34, "shift_with_the_hole_eV": {"r²SCAN": 0.1, "LAK": 0.09, "HSE06": 0.12}}], "other_atoms_within_4_Å": {"columns": "the atom (and its neighbours), its distance from the defect in Å, its initial-state shift in r²SCAN, and the change in that from the perfect film, in eV", "rows": ["Zn 69 (4 O and 1 H, was 5 O) 1.89 0.24 0.73", "O 92 (In2Zn) 2.42 -0.56 0.25", "Zn 60 (4 O, was 5 O) 2.45 0.13 0.43", "Zn 62 (3 O, was 4 O) 2.54 0.49 0.81", "O 113 (Ga2Zn) 2.64 0.50 0.21", "O 79 (In3Zn) 2.66 -0.06 0.16", "O 120 (InGaZn) 2.79 -0.08 0.02", "O 158 (In3Ga) 2.80 0.09 -0.20", "O 87 (In3Zn) 2.95 -0.22 -0.03", "O 133 (GaZn2) 3.00 0.00 0.27", "O 99 (In2Ga) 3.04 -0.21 -0.04", "O 142 (InGaZn) 3.07 -0.10 0.22", "In 32 (6 O) 3.19 0.11 0.08", "Ga 40 (4 O) 3.39 -0.18 0.10", "In 13 (6 O) 3.51 -0.01 -0.03", "O 159 (In3Zn) 3.53 -0.29 0.04", "O 117 (InGaZn) 3.83 0.29 -0.11", "In 19 (6 O) 3.84 -0.05 -0.19"]}, "initial-state_shifts_in_r²SCAN_of_the_cell's_101_O": {"mean_change_from_the_perfect_film_of_the_12_within_4_Å_eV": 0.09, "greatest_eV": {"here": 0.97, "at_the_same_sites_in_the_perfect_film": 0.77}, "number_over_+0.8_eV": {"here": 1, "at_the_same_sites_in_the_perfect_film": 0}}, "rough_addition_to_the_shifts_beside_the_defect_if_it_were_alone,_with_no_background_or_free_carriers,_as_a_point_charge_in_the_film's_calculated_static_permittivity_eV": 0.18, "mean_seconds_for_one_hole_on_16_vCPUs,_with_the_last_two_starting_from_r²SCAN's_orbitals": {"the start in PBEsol": 278, "r²SCAN": 415, "LAK": 510, "HSE06": 2986}, "run_times": ["r²SCAN ground state, with core levels and field gradients, in VASP, 2 runs (174 atoms): 574 to 885 s each on 16 vCPUs (AMD EPYC, Intel Xeon).", "single points with a core hole in r²SCAN, then LAK, then HSE06, in VASP, 2 runs (174 atoms): 3,730 to 4,652 s each on 16 vCPUs (AMD EPYC, Intel Xeon).", "LAK ground state, with core levels and field gradients, in VASP (174 atoms): 1,076 s on 16 vCPUs (AMD EPYC).", "HSE06 ground state, with core levels and field gradients, in VASP (174 atoms): 4,404 s on 16 vCPUs (AMD EPYC)."]}